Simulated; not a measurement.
{"formula": "Yb(NH2)2", "space_group": "I4_1/amd", "property": "electronic permittivity and Born charges", "method": {"name": "HSE06 perturbation theory, with the ions held, on the structure from r²SCAN", "program": "dft", "known_error": "In our tests of HSE06 on 15 magnetic insulators, beside four in which it gave no value or didn't finish, the electronic permittivity was typically 6% from the measured one, and no crystal's mean error was much over 10%, except in two compounds of Eu, whose values were 20 and 51% too high, but no tested crystal was molecular or hydrogen-bonded."}, "notes": ["HSE06, or a U, can also open a gap in a crystal that is really a metal, and an insulator's response then doesn't apply to it.", "The remaining notes are on the crystal's structure and ground state.", "r²SCAN binds trivalent Yb too weakly, by about 0.6 eV for each Yb atom beyond its usual error, and divalent YbCl₂ by 0.4, in our tests against measurement."], "caution": "The crystal's structure or ground state is in some doubt; see the notes after the results.", "values": {"electronic_permittivity": null, "refractive_index": null, "principal_refractive_indices": null, "birefringence": null, "reflectance_below_the_gap": null, "electronic_polarisability_Å3_per_formula_unit": null, "electronic_permittivity_tensor": null, "born_charges_e": null}, "structure": {"origin_choice": 2, "cell": {"a": 5.083, "c": 10.605}, "sites": [["Yb", "4a", 0, 0.75, 0.125], ["N", "8e", 0, 0.25, 0.1059], ["H", "16h", 0, 0.0908, 0.5845]], "relaxed_in": "r²SCAN", "starting_structure": "a measured one from the Crystallography Open Database"}, "ground_state": {"method": "r²SCAN", "program": "dft", "energy_above_hull_meV_per_atom": 15, "magnetic_order": "ferromagnetic", "kind_of_order_is_decided_in_this_method": false}, "notes_on_the_results": {"notes": ["No permittivity is given. In HSE06 the crystal doesn't keep its magnetic order.", "The crystal has no gap in r²SCAN, and a separate run found one of 0.58 eV in HSE06. Most of the net moment is lost in this run of HSE06. That gap is without spin–orbit coupling, which could narrow or close it.", "The remaining notes are on the crystal's structure and ground state.", "The magnetic order is undecided, since no order with opposed spins was tried. DFT often gives a metal weak moments that the real one lacks, so this one's may not be real.", "r²SCAN puts ytterbium's filled 4f states too high, which often closes a gap, and then makes its magnetic order unreliable. In that functional the crystal's electrons nearly fill whole bands, so the real one may well be a semiconductor.", "Its moment on Yb probably comes from its 4f states lying too high, since divalent Yb has none."]}, "run_times": {"this_property": ["HSE06 single point, 2 runs (14 atoms, 75 k-points, spin-polarised): 46 s to 1.7 min each on 16 vCPUs (Intel Xeon)."]}}